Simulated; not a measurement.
{"formula": "Nb2MnSi2", "space_group": "C2/m", "property": "altermagnetism and spin splitting", "method": {"name": "r²SCAN", "program": "dft", "known_error": "Its classing of a given order agreed with a second analysis for all 137 antiferromagnets in our tests, so it is as sure as the calculated order and structure."}, "notes": ["These values belong to the calculated collinear order, which may well not be the real one, and another order would have others.", "The remaining notes are on the crystal's structure and ground state.", "r²SCAN can give a metal moments that are too large, or that the real one lacks, and can choose the wrong order."], "structure": {"cell": {"a": 10.101, "b": 3.593, "c": 9.245, "beta": 118.72}, "sites": [["Nb", "4i", 0.0179, 0, 0.1837], ["Nb", "4i", 0.1892, 0, 0.6087], ["Mn", "4i", 0.2881, 0, 0.1339], ["Si", "4i", 0.3687, 0, 0.9354], ["Si", "4i", 0.4752, 0, 0.613]], "relaxed_in": "r²SCAN", "starting_structure": "a calculated one from the Alexandria database"}, "values": {"is_altermagnet": false, "largest_spin_moment_within_a_sphere_μB": 2.31}, "ground_state": {"method": "r²SCAN", "program": "dft", "energy_above_hull_meV_per_atom": 73, "magnetic_order": "antiferromagnetic"}, "notes_on_the_results": {"notes": ["In the calculated order, spins are parallel out to 5.88 Å, and opposed in all of the Mn–Mn pairs at 6.02 Å and in none at 6.25 Å. The real crystal's pattern can be another.", "It isn't an altermagnet, since a translation takes one spin's atoms to the other's, which makes the two spins' bands the same at every k-point. None of the orders that were searched is one."]}}